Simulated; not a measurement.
{"material": "amorphous Ge₂₁As₂₀S₅₉", "nominal_atomic_percent": {"As": 20.0, "Ge": 21.0, "S": 59.0}, "how_its_cells_were_made": "A learned potential (a NEP) cooled 6 melts of about 100 atoms (starting temperature 1200 K) at 0.7 K/ps, under 0.3 GPa, and another, PET-MAD, annealed them. VASP, in r²SCAN+rVV10 without spin, then relaxed each glass's atoms and volume at 0 K. The melts were cooled under a load, which was chosen to bring six trial glasses near their measured densities. So fast a quench leaves more disorder than a real glass has, and the composition may really crystallise or unmix.", "cell": "Number 4 of 6. One cell's values scatter about the glass's.", "atoms_in_the_cell": {"As": 20, "Ge": 21, "S": 59}, "structure": {"method": "A learned potential's quench, last relaxed in r²SCAN+rVV10 by our DFT code.", "cubic_cell_side_angstrom": 13.975, "positions_angstrom": {"As": [[9.33, 13.19, 8.01], [3.5, 11.44, 13.59], [3.4, 8.92, 6.63], [13.33, 4.53, 11.15], [5.46, 2.28, 9.28], [8.27, 9.35, 1.11], [13.79, 6.0, 9.13], [4.4, 8.36, 11.76], [6.8, 8.04, 10.89], [1.39, 7.83, 0.31], [1.5, 12.56, 5.15], [5.49, 10.08, 7.45], [2.18, 11.02, 11.43], [8.19, 0.67, 1.63], [11.16, 12.47, 6.4], [4.6, 11.72, 5.73], [7.12, 12.31, 1.49], [4.04, 8.02, 1.94], [9.1, 8.33, 12.93], [4.87, 9.42, 13.93]], "Ge": [[9.23, 6.06, 8.11], [4.41, 13.74, 11.24], [13.6, 6.83, 1.76], [4.71, 1.51, 0.41], [6.7, 6.51, 2.68], [12.28, 3.88, 3.0], [2.64, 6.64, 11.26], [6.38, 7.02, 6.18], [11.39, 10.8, 10.07], [13.8, 10.85, 0.49], [10.17, 4.05, 10.86], [2.36, 3.74, 9.48], [8.58, 2.71, 8.08], [13.86, 9.99, 3.34], [2.7, 1.54, 2.58], [10.18, 6.68, 2.27], [10.7, 9.33, 7.56], [0.5, 1.66, 4.55], [11.93, 12.86, 12.26], [11.98, 2.42, 13.56], [8.26, 13.38, 4.65]], "S": [[3.84, 1.62, 12.32], [3.95, 5.11, 10.33], [9.49, 8.67, 2.96], [2.76, 12.29, 7.01], [6.51, 2.45, 7.28], [3.91, 9.97, 10.34], [10.11, 1.26, 7.48], [13.75, 7.81, 3.78], [9.08, 11.42, 0.71], [1.57, 5.9, 13.07], [5.36, 12.32, 12.62], [13.91, 9.08, 13.05], [0.08, 0.1, 6.06], [7.51, 13.01, 6.7], [4.11, 13.9, 1.89], [3.59, 10.03, 4.6], [11.17, 10.71, 12.29], [0.07, 10.78, 5.4], [4.9, 5.99, 1.42], [6.9, 1.87, 0.22], [7.43, 6.77, 12.63], [10.45, 10.45, 5.69], [10.49, 13.51, 4.54], [5.9, 0.06, 9.62], [6.99, 6.19, 8.19], [11.67, 6.96, 0.63], [5.91, 8.54, 3.14], [12.64, 9.56, 8.69], [10.62, 0.43, 13.01], [7.05, 9.15, 6.12], [0.55, 0.96, 2.42], [1.07, 3.1, 11.19], [10.19, 3.94, 13.03], [3.44, 3.14, 1.26], [8.36, 5.73, 1.35], [11.98, 3.19, 9.89], [10.04, 6.24, 10.18], [11.17, 2.4, 1.86], [7.46, 1.26, 3.69], [13.95, 12.76, 13.33], [0.15, 4.68, 1.98], [2.69, 2.18, 4.71], [7.23, 5.61, 4.66], [11.02, 5.5, 3.94], [9.42, 10.16, 9.16], [10.3, 7.36, 6.67], [9.75, 4.25, 7.0], [12.19, 10.72, 2.02], [7.28, 11.67, 3.62], [1.25, 7.64, 9.87], [4.15, 6.87, 6.22], [1.13, 4.68, 7.91], [2.46, 12.99, 10.44], [12.93, 3.16, 5.03], [3.35, 2.02, 8.48], [8.33, 2.96, 10.27], [12.18, 12.88, 10.0], [7.71, 9.84, 11.9], [1.54, 10.65, 1.94]]}}, "density": {"method": "The volume that VASP's r²SCAN+rVV10 gave after the learned potential's quench.", "known_error": "It was about 4% under the measured density in 32 chalcogenide glasses and films.", "g_per_cm3": 2.99}, "thermal_conductivity": {"method": "Calculated by the harmonic theory of Allen and Feldman, in r²SCAN+rVV10 without spin, by our plane-wave PAW DFT code. That relaxed the cell's atoms again at its volume, to 0.003 eV/Å, and found its force constants by perturbation theory, at 300 eV and Γ. They were interpolated to 4×4×4 wavevectors, with the long-ranged forces of the Born charges. A mode's diffusivity sums its couplings to the others by the heat flux, and we gave that sum's delta function a Gaussian's standard deviation of 0.6 meV, which is four spacings of the lower half of the modes. The modes have Bose–Einstein statistics, and the structure is frozen at every temperature. Anharmonicity, the long free paths of sound waves, any electrons' heat and a film's interfaces are left out.", "known_error": "It usually reads low, and it failed its check on changes. For about 35 chalcogenide glasses and films at room temperature, it gave a median of about 0.75 of the measured value, and 0.6 to 1.15 for eight in ten. Most bulk selenides read about 0.7, as did Ge₂Sb₂Te₅, the best-measured film, while one laboratory's films and two Te-rich glasses mostly read high. It followed the changes among bulk Ge–Ga–Se glasses, but among like tellurides it did worse than assuming none. Other temperatures are unchecked, and many such glasses soften or crystallise below 600 K.", "cautions": ["Some of these results are doubtful; see the notes after them."], "at_300_k_w_per_m_k": 0.194, "along_x_y_and_z_at_300_k_w_per_m_k": [0.201, 0.222, 0.158], "by_temperature_w_per_m_k": {"100 K": 0.153, "150 K": 0.173, "200 K": 0.183, "250 K": 0.19, "300 K": 0.194, "400 K": 0.198, "500 K": 0.2, "600 K": 0.201}, "notes_on_the_results": {"cautions": ["In this cell, some interpolated modes away from Γ are imaginary, and are left out."]}}, "dielectric_response": {"method": "Perturbation theory in r²SCAN+rVV10 by our DFT code, on one shifted k-point, with the ions' part from the harmonic modes at Γ. One soft mode can dominate that part in a cell.", "known_error": "These weren't checked against measurements, and defect levels in a quenched cell's gap can inflate them. In 99 chalcogenide cells the electronic constant was a median 6% above that of a method in VASP, and the static one 9%.", "electronic_dielectric_constant": 5.31, "static_dielectric_constant": 7.37, "mean_born_charges_e": {"As": 1.16, "Ge": 2.58, "S": -1.31}}, "run_times": ["r²SCAN+rVV10 relaxation, perturbation theory with a field and Allen–Feldman sums in our DFT code (100 atoms): 606 s on 16 vCPUs (AMD EPYC)."]}